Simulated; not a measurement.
{"formula": "SrAl5", "space_group": "P6/mmm", "property": "plasma frequency and Fermi velocity", "method": {"name": "r²SCAN", "program": "The DFT code and BoltzTraP2 26.3.1", "known_error": "In our tests on 28 metals, its plasma frequencies missed the measured ones by 13% in the median and were mostly too high, most of all in the magnets Fe and FeSn, at 1.7 and 2.6 times the measured."}, "notes": ["BoltzTraP2 interpolated the bands from 896 irreducible k-points. The sums over the Fermi surface are at 300 K, without spin–orbit coupling. The plasma frequency is Drude's, unscreened. All electrons are taken to have one mean free path λ, which isn't calculated. Correlations that make electrons heavier are left out."], "values": {"plasma_frequency_eV": 6.37, "rms_fermi_velocity_1e5_m_per_s": 8.98, "resistivity_times_mean_free_path_1e-16_ohm_m2": 11.7, "lowest_plasma_frequency_eV": 5.68, "highest_plasma_frequency_eV": 7.57, "resistivity_times_mean_free_path_along_best_axis_1e-16_ohm_m2": 8.86, "resistivity_times_mean_free_path_along_worst_axis_1e-16_ohm_m2": 14.0}, "structure": {"cell": {"a": 5.74, "c": 4.345}, "sites": [["Sr", "1a", 0, 0, 0], ["Al", "2c", "1/3", "2/3", 0], ["Al", "3g", 0.5, 0, 0.5]], "relaxed_in": "r²SCAN", "starting_structure": "a calculated one from the Open Quantum Materials Database"}, "ground_state": {"method": "r²SCAN", "program": "dft", "energy_above_hull_meV_per_atom": 63, "magnetic_order": "none"}, "notes_on_the_results": {"notes": ["The plasma frequency is 5.68 eV in the ab plane and 7.57 along c, with a root mean square of 6.37. On their own k-mesh, these sums have 0.40 states per eV and atom at the Fermi level.", "The resistivity times λ is 14.0 × 10⁻¹⁶ Ω m² in the ab plane and 8.86 along c, with a harmonic mean of 11.7."]}, "run_times": {"this_property": ["r²SCAN single point with band energies, 2 runs (6 atoms, 441 k-points): 7 s (bands at 60 k-points) and 7 s (bands at 152 k-points) on 4 vCPUs (AMD EPYC).", "r²SCAN single point with band energies, 5 runs (6 atoms, 441 k-points): from 5 s to 6 s (both of those: bands at 320 k-points) on 16 vCPUs (AMD EPYC), summing to 27 s.", "BoltzTraP2, band interpolation and Boltzmann transport, 4 runs (6 atoms): from 12 s (4 bands, 60 irreducible k-points) to 21 s (5 bands, 896 irreducible k-points) on 4 vCPUs (Intel Xeon), summing to 62 s.", "Together these used 12 vCPU-minutes."]}}